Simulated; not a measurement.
{"formula": "SrYbCd2Bi4", "space_group": "I4mm", "property": "Bader charges", "method": {"name": "r²SCAN+rVV10, with Bader's analysis of the density", "program": "our DFT code", "known_error": "In our tests on over 100 crystals, our DFT code's and VASP's mean charges of an element differed by 0.01 e in the median, and by about 0.3 e at most, in perchlorates, where our DFT code's match a calculation with all the electrons."}, "notes": ["Sites are numbered by element in the order of the structure's list, and are given only where an element's atoms differ by 0.05 e or more.", "A Bader charge is not an oxidation state: in a salt it's usually smaller, and in an alloy it also counts how the atoms share the space.", "Our own script averages the atoms' charges, and gives any maximum of the density on a bond between two like atoms of a non-metal or metalloid to those atoms.", "Electrons between the atoms, as in an electride, count as an atom's unless the density has a maximum there.", "The values leave out spin–orbit coupling.", "The remaining notes are on the crystal's structure and ground state.", "r²SCAN binds trivalent Yb too weakly, by about 0.6 eV for each Yb atom beyond its usual error, and divalent YbCl₂ by 0.4, in our tests against measurement."], "caution": "The crystal's structure or ground state is in some doubt; see the notes after the results.", "structure": {"cell": {"a": 4.579, "c": 22.386}, "sites": [["Sr", "2a", 0, 0, 0], ["Yb", "2a", 0, 0, 0.228], ["Cd", "4b", 0, 0.5, 0.3587], ["Bi", "2a", 0, 0, 0.4481], ["Bi", "2a", 0, 0, 0.7677], ["Bi", "4b", 0, 0.5, 0.1195]], "relaxed_in": "r²SCAN+rVV10", "starting_structure": "a calculated one from the Open Quantum Materials Database"}, "values": {"mean_charges_e": {"Sr": 1.37, "Yb": 1.37, "Cd": 0.1, "Bi": -0.73}, "charges_of_unlike_sites_e": {"Bi1": -0.91, "Bi2": -0.79, "Bi3": -0.62}, "mean_basin_volumes_Å3": {"Sr": 20.6, "Yb": 18.6, "Cd": 23.6, "Bi": 37.1}}, "ground_state": {"method": "r²SCAN+rVV10", "program": "our DFT code", "energy_above_hull_meV_per_atom": 5, "magnetic_order": "none"}, "notes_on_the_results": {"notes": ["The remaining notes are on the crystal's structure and ground state.", "r²SCAN puts ytterbium's filled 4f states too high, which often closes a gap. In that functional the crystal's electrons nearly fill whole bands, so the real one may well be a semiconductor.", "Spin–orbit coupling takes the ground state's density of states at the Fermi level from 0.32 to 0.57 per eV per atom. So large a change may come from a sharp peak, and is then unreliable."]}, "run_times": {"this_property": ["Our DFT code, r²SCAN+rVV10 single point with Bader charges (8 atoms, 512 k-points): 1.7 min on 4 vCPUs (Intel Xeon)."]}}